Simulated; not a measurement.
{"formula": "Ba(C2H2O4)(C2O4)·2H2O", "space_group": "C2/c", "property": "Seebeck coefficient against doping and temperature", "of": {"carriers": "holes"}, "method": {"name": "Boltzmann equation at a constant relaxation time, on HSE06's bands with spin–orbit coupling, as our own script fitted them to its levels and r²SCAN's", "program": "The DFT code and BoltzTraP2 26.3.1", "known_error": "In our only tests with gaps over 1 eV in r²SCAN, on three oxides and TiCoSb, whose gaps reach 2.2 eV, it fell short of all 14 measured coefficients, typically by a third. Our checks add no k-points between the lines that a note describes, so a value can occasionally be off by several times what they show, above all where many bands cross near an edge, as in a supercell."}, "notes": ["Each mass is that of one parabolic band with as many holes and the same conductivity or Seebeck coefficient.", "The values without an axis are for grains of all orientations side by side. In so low a symmetry the axes are the conductivity's principal ones, which are found anew at each doping and temperature.", "While one sign of carrier conducts, the coefficient depends on how the relaxation time changes with energy, and not on its length. The second set of values has scattering in proportion to the density of states, which in doped crystals missed measurements by more, nearly always falling short, and sometimes had the wrong sign.", "The highest power factor is sought among the dopings of 10¹⁷ to 10²¹ per cm³ that give the coefficient the carriers' own sign, and leave the Fermi level within 0.5 eV of the gap.", "Doping only moves the Fermi level in the static crystal's bands, which is crude at 10²¹ per cm³. Phonon drag and polarons are left out, and whether the crystal can be so doped or so heated isn't calculated.", "The remaining notes are on the crystal's structure and ground state.", "The gap in r²SCAN+rVV10 is typically 20 to 30% too narrow, by our tests."], "caution": "Some of these results are doubtful; see the notes after them.", "values": {"net_doping_per_cm3": [1e+18, 1e+19, 1e+20, 1e+21], "seebeck_coefficient_microvolt_per_K": {"300 K": [769, 570, 372, 169], "600 K": [788, 589, 390, 185], "900 K": [798, 599, 400, 196]}, "seebeck_coefficient_with_scattering_by_density_of_states_microvolt_per_K": {"300 K": [740, 541, 345, 157], "600 K": [784, 586, 387, 185], "900 K": [801, 602, 403, 201]}, "seebeck_coefficient_by_axis_microvolt_per_K": {"best conducting": {"300 K": [771, 572, 373, 170], "600 K": [788, 589, 390, 185], "900 K": [798, 599, 400, 196]}, "second": {"300 K": [770, 572, 373, 170], "600 K": [788, 589, 390, 185], "900 K": [797, 598, 399, 195]}, "third": {"300 K": [757, 559, 361, 163], "600 K": [788, 590, 391, 188], "900 K": [802, 604, 405, 202]}}, "conductivity_over_relaxation_time_1e18_per_ohm_m_s": {"300 K": [0.0028, 0.028, 0.28, 2.5], "600 K": [0.0017, 0.017, 0.16, 1.5], "900 K": [0.0012, 0.012, 0.12, 1.1]}, "conductivity_over_relaxation_time_by_axis_1e18_per_ohm_m_s": {"best conducting": {"300 K": [0.004, 0.04, 0.39, 3.6], "600 K": [0.0024, 0.024, 0.24, 2.1], "900 K": [0.0017, 0.017, 0.17, 1.5]}, "second": {"300 K": [0.0032, 0.032, 0.32, 2.9], "600 K": [0.0019, 0.019, 0.19, 1.7], "900 K": [0.0014, 0.014, 0.13, 1.2]}, "third": {"300 K": [0.0012, 0.012, 0.11, 0.98], "600 K": [0.00067, 0.0067, 0.066, 0.6], "900 K": [0.00048, 0.0048, 0.047, 0.43]}}, "fermi_level_below_the_valence_band_top_eV": {"300 K": [-0.18, -0.12, -0.06, 0.01], "600 K": [-0.41, -0.29, -0.17, -0.04], "900 K": [-0.64, -0.46, -0.28, -0.1]}, "conductivity_mass_in_electron_masses": {"300 K": [10, 10, 10, 11], "600 K": [17, 17, 17, 19], "900 K": [24, 24, 24, 27]}, "seebeck_mass_in_electron_masses": {"300 K": [8.4, 8.4, 8.3, 7.3], "600 K": [4.9, 4.9, 4.8, 4.2], "900 K": [3.5, 3.5, 3.5, 3.1]}, "highest_power_factor_over_relaxation_time_1e10_W_per_m_K2_s": {"300 K": 7.3, "600 K": 5.2, "900 K": 4.1}, "doping_at_that_power_factor_per_cm3": {"300 K": 8e+20, "600 K": 8e+20, "900 K": 9e+20}, "seebeck_coefficient_at_that_power_factor_microvolt_per_K": {"300 K": 194, "600 K": 203, "900 K": 203}, "gap_of_these_bands_eV": 5.08}, "structure": {"cell": {"a": 14.295, "b": 5.323, "c": 12.261, "beta": 116.15}, "sites": [["Ba", "4e", 0, 0.1613, 0.25], ["H", "8f", 0.1076, 0.0841, 0.0452], ["H", "8f", 0.1901, 0.2655, 0.8137], ["H", "8f", 0.2324, 0.0814, 0.7489], ["C", "8f", 0.0239, 0.3875, 0.9818], ["C", "8f", 0.2341, 0.1619, 0.5391], ["O", "8f", 0.0111, 0.3575, 0.8776], ["O", "8f", 0.0772, 0.2418, 0.0737], ["O", "8f", 0.1372, 0.1195, 0.4971], ["O", "8f", 0.1881, 0.0896, 0.7901], ["O", "8f", 0.197, 0.4233, 0.3646]], "relaxed_in": "r²SCAN+rVV10", "starting_structure": "a calculated one from the Materials Project"}, "ground_state": {"method": "r²SCAN+rVV10", "program": "dft", "energy_above_hull_meV_per_atom": 49, "magnetic_order": "none"}, "notes_on_the_results": {"notes": ["The holes are so heavy that they may hop rather than move in bands, which the calculation assumes.", "The bands are r²SCAN's, corrected by a fit to HSE06's own levels at 36 k-points. Near the edges the fit misses a point that is left out of it by about 1 meV, on average.", "The bands have a gap of 5.08 eV, against a gap of 3.76 eV in r²SCAN with spin–orbit coupling.", "Within 0.3 eV of their top, the valence bands have maxima at Γ (one valley), at a point near k = (1, 0.38, 0) (2 valleys, 0.01 eV lower), at a point near k = (1, 0.33, −0.5) (2 valleys, 0.03 eV lower) and at the zone-boundary point k = (0, 0, 0.5) (one valley, 0.04 eV lower). Here k is in the reciprocal axes of the conventional cell. Valleys with a barrier of under 15 meV between them count as one. Where two bands cross, the interpolation can make the crossing look like a valley.", "The sums count the calculated bands' states within 1.2 eV of the band edges, with BoltzTraP2's limit on the Fermi function's argument (fd._FD_XMAX) set to 60. For the second set, our script finds the mean squared velocity at each energy in bins of 0.005 meV, on up to eight randomly shifted k-meshes.", "BoltzTraP2 interpolated the bands from 490 k-points that symmetry leaves distinct, and misses further points near the edges by about 1 meV. The crystal's lattice planes lie up to 11.0 Å apart, so each k-point near a band edge was put on a line of 16 across the zone, at right angles to those planes. As a check, the sums were repeated with lines of half as many, and with a Fourier series that is smoother from one line to the next, each time with other random shifts. That changes the given tables of Seebeck coefficients and conductivities by 4% or less, with a coefficient's size taken as at least 86 μV/K and at most 500."]}, "run_times": {"this_property": ["r²SCAN single point, 2 runs (42 atoms): 7 s (30 k-points) and 17 s (108 k-points) on 16 vCPUs (AMD EPYC).", "r²SCAN single point with band energies, 2 runs (42 atoms, 30 k-points): 10 s (bands at 12 k-points) and 20 s (bands at 64 k-points) on 16 vCPUs (AMD EPYC).", "r²SCAN+SOC single point with band energies, 3 runs (42 atoms, 30 k-points): from 30 s (bands at 6 k-points) to 60 s (bands at 40 k-points) on 16 vCPUs (Intel Xeon), summing to 2.4 min.", "Gaussian-process model of a hybrid's correction to the bands, 3 runs: 1 to 2 s each on 4 vCPUs (AMD EPYC), summing to 5 s.", "HSE06+SOC single point with band energies, 5 runs (42 atoms, 15 k-points, bands at 6 k-points, light settings): 2.1 to 3.1 min each on 32 vCPUs (Intel Xeon), summing to 13 min.", "r²SCAN+SOC single point with band energies, 6 runs (42 atoms, 30 k-points): from 53 s (bands at 77 k-points) to 3.0 min (bands at 76 k-points) on 16 vCPUs (Intel Xeon), summing to 13 min.", "BoltzTraP2, band interpolation and Boltzmann transport, 3 runs (42 atoms, 20 bands): from 34 s (250 irreducible k-points) to 47 s (490 irreducible k-points) on 4 vCPUs (AMD EPYC), summing to 2.1 min.", "BoltzTraP2, band interpolation and search for valleys (42 atoms, 20 bands, 35 irreducible k-points): 4 s on 4 vCPUs (AMD EPYC).", "Together these used 11 vCPU-hours."]}}